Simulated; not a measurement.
{"formula": "La2CoAg", "space_group": "Amm2", "property": "Bader charges", "method": {"name": "r²SCAN, with Bader's analysis of the density", "program": "our DFT code", "known_error": "In our tests on over 100 crystals, our DFT code's and VASP's mean charges of an element differed by 0.01 e in the median, and by about 0.3 e at most, in perchlorates, where our DFT code's match a calculation with all the electrons."}, "notes": ["A Bader charge is not an oxidation state: in a salt it's usually smaller, and in an alloy it also counts how the atoms share the space.", "Our own script averages the atoms' charges, and gives any maximum of the density on a bond between two like atoms of a non-metal or metalloid to those atoms.", "Electrons between the atoms, as in an electride, count as an atom's unless the density has a maximum there.", "The remaining notes are on the crystal's structure and ground state.", "r²SCAN puts the magnetic metals Cr, Fe and Co too low in energy beside many of their compounds, so one that has been made can seem unstable, most of all where that element is among its competing phases.", "r²SCAN can give a metal moments that are too large, or that the real one lacks, and can choose the wrong order."], "values": {"mean_charges_e": {"La": 1.16, "Co": -1.14, "Ag": -1.18}, "mean_basin_volumes_Å3": {"La": 25.7, "Co": 25.6, "Ag": 27.6}}, "structure": {"cell": {"a": 4.819, "b": 3.919, "c": 11.079}, "sites": [["La", "2a", 0, 0, 0], ["La", "2b", 0.5, 0, 0.2817], ["Co", "2a", 0, 0, 0.7243], ["Ag", "2b", 0.5, 0, 0.5689]], "relaxed_in": "r²SCAN", "starting_structure": "a guess, made by putting other elements into a known structure and scaling its cell"}, "ground_state": {"method": "r²SCAN", "program": "our DFT code", "energy_above_hull_meV_per_atom": 126, "magnetic_order": "antiferromagnetic"}, "notes_on_the_results": {"notes": ["The remaining notes are on the crystal's structure and ground state.", "Another structure of this formula, one from Alexandria in space group P2_1/m, lies 58 meV per atom below the crystal."]}, "run_times": {"this_property": ["Our DFT code, r²SCAN single point with Bader charges (8 atoms, 432 k-points, spin-polarised): 18 s on 16 vCPUs (AMD EPYC)."]}}